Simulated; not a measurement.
{"material": "amorphous Al₆₀Zr₂₉Lu₁₁ oxide", "nominal_atomic_percent": {"Al": 22.68, "Lu": 4.16, "O": 62.19, "Zr": 10.96}, "how_its_cells_were_made": "The learned potential PET-MAD-S 1.6 cooled 6 melts of about 100 atoms (starting temperature 3400 to 3900 K) at 76 to 87 K/ps, with its pressure corrected to DFT's, to 45% of their starting temperature, and then to 300 K in a few ps. VASP, in r²SCAN+rVV10 without spin, then relaxed each glass's atoms and volume at 0 K. Springs kept the hot anions from pairing. So fast a quench leaves more disorder than a real glass has, and the composition may really crystallise or unmix.", "cell": "Number 6 of 6. One cell's values scatter about the glass's.", "atoms_in_the_cell": {"Al": 24, "Lu": 4, "O": 64, "Zr": 11}, "structure": {"method": "A learned potential's quench, last relaxed in r²SCAN+rVV10 by our DFT code.", "cubic_cell_side_angstrom": 10.57, "positions_angstrom": {"Al": [[3.05, 9.27, 0.36], [9.59, 7.58, 3.25], [9.5, 7.62, 8.94], [6.55, 7.2, 7.48], [2.16, 6.69, 4.16], [9.6, 2.67, 1.34], [4.53, 9.08, 7.71], [5.43, 2.73, 3.95], [4.72, 5.28, 3.9], [2.33, 3.57, 2.54], [7.78, 9.0, 1.8], [0.03, 7.86, 6.08], [10.29, 5.35, 0.98], [9.48, 0.16, 6.1], [4.81, 8.09, 2.69], [8.09, 5.03, 9.83], [5.65, 4.27, 8.56], [8.23, 1.36, 3.62], [7.14, 9.64, 9.25], [5.7, 0.08, 1.89], [1.71, 8.86, 2.73], [0.6, 1.08, 3.5], [3.28, 0.67, 2.72], [4.83, 0.66, 9.3]], "Lu": [[5.54, 7.19, 10.27], [0.31, 4.92, 7.79], [7.37, 5.36, 2.34], [6.21, 1.0, 6.41]], "O": [[4.13, 2.46, 9.16], [1.19, 6.26, 0.93], [3.1, 7.83, 3.08], [4.77, 5.1, 9.97], [1.67, 5.11, 3.5], [2.54, 1.83, 1.66], [10.38, 1.08, 1.95], [8.98, 1.62, 0.01], [5.45, 1.14, 0.42], [5.99, 8.81, 6.7], [8.86, 4.22, 0.72], [6.94, 5.56, 8.22], [0.77, 0.85, 9.84], [9.58, 8.9, 2.02], [9.75, 0.83, 4.5], [4.89, 1.21, 3.08], [1.91, 10.46, 3.57], [6.98, 2.02, 4.63], [10.48, 9.06, 9.26], [4.5, 0.33, 7.54], [9.32, 1.28, 7.41], [5.39, 9.33, 9.38], [3.52, 7.59, 0.18], [1.41, 3.88, 9.47], [4.54, 2.24, 5.54], [6.02, 8.77, 1.39], [7.85, 10.22, 5.71], [3.13, 0.02, 9.77], [1.45, 9.34, 1.07], [6.85, 0.68, 8.61], [9.58, 6.19, 9.97], [4.82, 7.17, 8.05], [8.95, 2.93, 3.03], [9.59, 5.8, 2.71], [8.13, 9.58, 0.1], [3.95, 3.76, 3.43], [1.28, 2.63, 3.9], [0.22, 9.6, 6.53], [1.99, 4.29, 6.55], [7.17, 6.1, 0.41], [3.16, 4.0, 0.93], [6.24, 3.47, 2.2], [7.74, 7.61, 3.02], [3.76, 6.21, 5.0], [7.08, 6.59, 5.91], [1.93, 1.5, 7.65], [1.94, 6.22, 8.54], [8.99, 4.07, 8.46], [0.51, 3.74, 1.66], [9.25, 7.98, 4.96], [0.74, 7.73, 3.59], [5.3, 6.34, 2.61], [1.5, 6.91, 5.83], [2.79, 8.78, 7.58], [5.55, 9.03, 3.96], [9.41, 4.48, 5.6], [7.73, 8.08, 8.59], [4.41, 4.56, 7.35], [6.74, 3.52, 9.84], [9.96, 6.91, 7.42], [6.67, 3.06, 7.32], [3.94, 9.87, 1.8], [7.44, 0.12, 2.54], [6.21, 4.51, 4.56]], "Zr": [[10.48, 4.18, 3.89], [10.12, 10.24, 0.44], [3.18, 6.25, 6.99], [7.15, 8.47, 4.96], [8.29, 2.2, 8.81], [3.29, 2.82, 6.95], [7.49, 4.58, 6.19], [5.16, 3.25, 0.62], [2.6, 5.67, 10.37], [1.45, 10.19, 8.17], [2.18, 2.2, 10.15]]}}, "density": {"method": "The volume that VASP's r²SCAN+rVV10 gave after the learned potential's quench.", "known_error": "It was 4% from the measured density (root mean square) in 45 oxide glasses and dense films.", "g_per_cm3": 4.75}, "thermal_conductivity": {"method": "Calculated by the harmonic theory of Allen and Feldman, in r²SCAN+rVV10 without spin, by our plane-wave PAW DFT code. That relaxed the cell's atoms again at its volume, to 0.003 eV/Å, and found its force constants by perturbation theory, at 500 eV and Γ. They were interpolated to 4×4×4 wavevectors, with the long-ranged forces of the Born charges. A mode's diffusivity sums its couplings to the others by the heat flux, and we gave that sum's delta function a Gaussian's standard deviation of 1.3 meV, which is four spacings of the lower half of the modes. The modes have Bose–Einstein statistics, and the structure is frozen at every temperature. Anharmonicity, the long free paths of sound waves, any electrons' heat and a film's interfaces are left out.", "known_error": "It usually reads low, and it failed its check on films. For about 55 bulk oxide glasses at room temperature, it gave a median 0.8 of the measured value, and 0.65 to 1.1 for eight in ten. About a quarter of those were measured as diffusivities, which we multiplied by our own heat capacities. For 19 oxide and nitride films the median was 0.8 too, but that range was 0.5 to 1.6, and it predicted the changes between one laboratory's films no better than assuming none. In–Zn and In–Ga–Zn oxides read 0.45 to 0.75, and no oxide of Hf or Zr could be checked. Other temperatures are nearly unchecked, and the cold values can be much lower still, as Si₃N₄'s was at 100 K.", "at_300_k_w_per_m_k": 1.07, "along_x_y_and_z_at_300_k_w_per_m_k": [1.17, 1.11, 0.948], "by_temperature_w_per_m_k": {"100 K": 0.435, "150 K": 0.665, "200 K": 0.843, "250 K": 0.976, "300 K": 1.07, "400 K": 1.2, "500 K": 1.27, "600 K": 1.32}}, "dielectric_response": {"method": "Perturbation theory in r²SCAN+rVV10 by our DFT code, on a shifted 2×2×2 mesh, with the ions' part from the harmonic modes at Γ. One soft mode can dominate that part in a cell.", "known_error": "These weren't themselves checked against measurements. In 356 oxide cells both constants were a median 2% above those of a method in VASP, whose static constant erred by about 25% against measured oxides. That one was 1.6 to 1.8 times too high for five of nine films with much La or Zr, and only 0.4 to 0.6 of the four highest measured constants, those of Nb₂O₅, SrTa₂O₆, LaLuO₃ and a bismuth borate.", "electronic_dielectric_constant": 3.53, "static_dielectric_constant": 15.4, "mean_born_charges_e": {"Al": 2.91, "Lu": 3.66, "O": -2.13, "Zr": 4.74}}, "run_times": ["r²SCAN+rVV10 relaxation, perturbation theory with a field and Allen–Feldman sums in our DFT code (103 atoms): 523 s on 16 vCPUs (AMD EPYC)."]}